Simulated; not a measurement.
{"material": "amorphous SiO₂/largely crystalline HfO₂ with an oxide layer of 75% Ga and 25% Ge", "family": "dipole layers between amorphous silica and largely crystalline hafnia", "design": {"dopant": "Ge", "codopant": "Ga", "share": 75}, "added_cations_1e14_per_cm2": {"Ga": 5.44, "Ge": 1.81}, "method": "Learned potentials made this structure. NEP89 quenched the two films, and PET-MAD relaxed them, and then, with every mass set to 25 u, melted the middle of the stack at 5000 K, held it at 3200 K for 4.5 ps, cooled it to 1400 K in 9 ps and then to 100 K, and relaxed it. r²SCAN at 500 eV (PAW, Γ point, dipole correction) then relaxed it for up to 12 steps, towards 0.12 eV/Å. Atoms tagged 0 stayed where the potentials put them, and those tagged 2 moved as one body. The undoped stacks' and crystalline oxides' values were calculated beforehand in the DFT code, with the same PAW files. A threshold shift is the vacuum step of a blank, which is the same stack with a layer of HfO₂, less this stack's.", "check_against_measurements": "This method missed its check: for six elements, differences between mean shifts were 0.32 V off, where 0.25 was allowed and predicting no change gives 0.44. That supports a large change's direction, and not its size. The other quantities are unchecked. No measured shift was compared for Ga. No measured shift was compared for Ge.", "limits": "There is no silicon channel, gate metal or fixed charge, and the layer was put at the interface by hand. The potentials have no explicit long-range electrostatics. PET-MAD's energies favour large dipoles more than r²SCAN's do, so it probably exaggerates differences between layers. The slab's free faces can set its gap. The melt's height is fixed by an assumed volume for each oxide, which the added thickness mostly repeats.", "note": "This is one small glass. Its step scatters from glass to glass by 0.6 to 1.2 V, depending on the layer, so only the mean of many is a prediction. A state's shares are as the DFT code divides it among the atoms, and another division would give other shares.", "zero_of_the_shifts": "The blank only adds HfO₂ to HfO₂, which should shift nothing, yet its vacuum step lies 0.26 ± 0.05 V from that of the stack with no layer, for an unknown cause. So the zero of these shifts is unsure by about that much, and those from the blank were mostly more negative than the measured ones.", "threshold_shift_of_all_cells_V": {"mean": 0.175, "standard_error": 0.072, "cells": 128, "mean_from_the_stack_with_no_layer": 0.44}, "r2SCAN": {"vacuum_step_hafnia_less_silica_eV": -1.267, "slab_gap_eV": 3.754, "highest_filled_state_shares": {"O": 0.95, "Si": 0.0, "Hf": 0.04, "Ga": 0.0, "Ge": 0.0}, "lowest_empty_state_shares": {"O": 0.52, "Si": 0.03, "Hf": 0.1, "Ga": 0.33, "Ge": 0.01}, "threshold_shift_V": 0.24, "largest_force_left_eV_per_angstrom": 0.145, "dopants": {"Ga": {"effective_coordination_number": 4.21, "oxygen_bond_angstrom": 1.882, "share_of_its_oxygens_on_Si": 0.3, "share_of_its_oxygens_on_Hf": 0.61}, "Ge": {"effective_coordination_number": 3.92, "oxygen_bond_angstrom": 1.75, "share_of_its_oxygens_on_Si": 0.12, "share_of_its_oxygens_on_Hf": 0.5}}, "Si_O_Si_bridges": 43, "oxygens_on_one_Si": 9, "O_O_bonds": 0}, "structure_from_the_learned_potentials": {"cell_angstrom": [10.5, 10.5, 29.0], "elements": "O Si O Si O O O O O O Si O Si O O O O Si O Si O O O Si O O Si O O O O Si Si Si O O Si O Si O O O O O O O Si Si Si O Si O Si Si O Si O O O O Si O Si Si O O O O O O Si O O Hf O O O O O O O Hf O O Hf O O Hf Hf Hf Hf O O O O O Hf O O O O O Hf O Hf Hf Hf O Hf O Hf Hf O O O Hf O Hf Hf O O O O Hf O O O O O O Hf O O Hf O O Hf O O Hf Hf O O O Ga O O Ge O O Ga Ga O O Ga O Ga Ge O O Ga O O O O", "tags": "100011000101101101011011100110011111000111001110001001111000010000000100112112122211122211122211212112212121122112112112212212222112221121122211111111111111111111111", "positions_angstrom": [[1.39, 3.784, 10.051], [8.499, 0.38, 6.594], [6.005, 5.307, 8.186], [9.253, 5.872, 7.129], [7.818, 5.93, 13.319], [6.951, 3.703, 10.074], [2.183, 1.842, 8.375], [8.112, 10.235, 8.037], [0.698, 2.908, 6.454], [6.1, 8.968, 9.7], [9.8, 2.844, 7.301], [0.381, 6.12, 10.195], [1.044, 2.227, 9.501], [5.594, 0.103, 7.568], [0.985, 4.944, 12.512], [6.744, 1.81, 12.511], [1.512, 9.627, 8.043], [5.712, 8.103, 11.032], [10.091, 1.973, 8.638], [9.583, 7.039, 9.898], [4.402, 4.215, 10.017], [7.318, 10.379, 5.582], [6.73, 0.977, 9.856], [4.427, 5.269, 11.234], [5.574, 2.463, 14.829], [7.854, 5.862, 6.297], [1.434, 7.113, 6.28], [10.234, 10.304, 12.327], [2.745, 8.443, 9.966], [1.994, 0.681, 6.014], [9.397, 4.352, 7.668], [10.463, 8.796, 11.928], [10.489, 1.398, 12.09], [1.318, 5.103, 10.961], [9.467, 7.891, 12.84], [4.284, 8.375, 11.887], [5.011, 2.874, 6.379], [5.503, 6.865, 6.079], [4.252, 7.87, 6.087], [8.383, 6.551, 10.847], [1.491, 8.238, 12.197], [1.132, 1.377, 10.868], [9.069, 6.907, 8.392], [4.816, 9.271, 5.371], [10.057, 8.527, 10.361], [5.432, 6.47, 10.829], [8.112, 7.15, 12.33], [2.5, 8.381, 8.435], [2.096, 2.129, 6.77], [8.59, 2.023, 6.572], [2.831, 7.854, 11.428], [5.71, 4.23, 5.798], [5.738, 3.947, 9.062], [1.12, 5.252, 14.128], [6.628, 7.981, 17.874], [8.492, 5.124, 14.564], [10.103, 5.379, 14.688], [1.685, 7.072, 7.899], [0.053, 6.23, 6.161], [9.991, 10.393, 6.288], [1.025, 9.971, 6.513], [4.395, 4.606, 12.713], [6.66, 10.376, 8.749], [6.28, 5.552, 6.585], [3.852, 8.416, 7.553], [5.303, 1.534, 5.497], [3.381, 3.003, 6.345], [5.571, 2.79, 7.924], [1.128, 8.597, 5.685], [9.28, 2.211, 11.431], [5.718, 0.02, 5.944], [2.946, 6.941, 5.594], [2.942, 2.754, 17.925], [8.208, 9.27, 18.388], [6.386, 9.264, 21.809], [3.042, 10.293, 18.292], [1.131, 5.424, 19.953], [6.384, 4.017, 21.811], [8.212, 2.656, 19.086], [8.137, 3.691, 23.622], [8.136, 8.942, 23.622], [4.634, 5.131, 22.104], [1.228, 7.944, 19.528], [4.653, 2.698, 19.828], [1.173, 4.006, 18.087], [9.885, 9.265, 21.806], [1.143, 1.249, 23.569], [8.135, 10.38, 22.096], [4.005, 3.644, 14.461], [2.97, 1.386, 19.492], [9.853, 1.44, 19.516], [9.888, 1.29, 21.615], [4.637, 1.249, 23.568], [2.882, 4.018, 21.811], [1.957, 3.986, 14.741], [9.852, 8.128, 17.892], [4.636, 10.379, 22.097], [4.753, 0.182, 19.981], [1.133, 3.689, 23.629], [0.948, 2.666, 19.536], [6.472, 10.488, 17.899], [6.385, 6.541, 21.62], [2.885, 7.795, 23.201], [8.081, 5.433, 19.99], [2.885, 2.542, 23.196], [4.528, 4.007, 18.262], [9.886, 2.544, 23.197], [2.826, 5.31, 17.991], [1.125, 9.492, 18.063], [1.131, 8.942, 23.623], [1.135, 5.129, 22.104], [9.957, 6.743, 19.459], [9.81, 0.14, 18.012], [2.888, 1.295, 21.609], [8.184, 7.92, 19.862], [2.822, 6.699, 19.461], [4.631, 3.689, 23.625], [6.392, 6.753, 19.539], [4.736, 9.035, 17.711], [9.888, 4.014, 21.81], [8.128, 1.252, 23.566], [4.546, 7.855, 19.368], [1.141, 6.501, 23.573], [1.134, 10.381, 22.096], [4.835, 7.5, 16.147], [2.89, 6.545, 21.617], [2.884, 9.269, 21.814], [9.885, 6.541, 21.619], [8.137, 6.501, 23.575], [0.373, 2.937, 16.671], [6.29, 1.435, 19.455], [6.384, 1.291, 21.61], [4.636, 8.938, 23.622], [6.386, 7.793, 23.201], [1.104, 0.152, 19.892], [8.087, 0.176, 19.966], [9.886, 7.797, 23.198], [4.633, 5.386, 19.927], [2.613, 8.115, 17.261], [6.383, 2.544, 23.194], [8.137, 5.131, 22.102], [4.636, 6.498, 23.579], [2.083, 6.488, 14.471], [5.879, 2.507, 17.668], [3.028, 7.624, 15.495], [4.605, 0.022, 16.18], [8.257, 3.548, 14.346], [7.218, 2.163, 14.095], [7.705, 5.69, 15.86], [6.874, 8.187, 12.17], [1.075, 2.139, 15.2], [6.059, 1.224, 16.337], [2.846, 6.075, 11.144], [2.978, 1.768, 14.712], [7.538, 2.192, 10.91], [0.398, 1.966, 13.529], [8.15, 4.376, 18.444], [3.022, 0.122, 15.361], [4.678, 4.696, 16.014], [6.411, 5.226, 18.057], [5.986, 6.046, 16.301], [7.576, 0.973, 15.333], [1.463, 0.264, 16.199], [9.824, 5.128, 18.107], [3.003, 9.152, 14.475]]}, "structure_after_r2SCAN": {"cell_angstrom": [10.5, 10.5, 29.0], "elements": "O Si O Si O O O O O O Si O Si O O O O Si O Si O O O Si O O Si O O O O Si Si Si O O Si O Si O O O O O O O Si Si Si O Si O Si Si O Si O O O O Si O Si Si O O O O O O Si O O Hf O O O O O O O Hf O O Hf O O Hf Hf Hf Hf O O O O O Hf O O O O O Hf O Hf Hf Hf O Hf O Hf Hf O O O Hf O Hf Hf O O O O Hf O O O O O O Hf O O Hf O O Hf O O Hf Hf O O O Ga O O Ge O O Ga Ga O O Ga O Ga Ge O O Ga O O O O", "tags": "100011000101101101011011100110011111000111001110001001111000010000000100112112122211122211122211212112212121122112112112212212222112221121122211111111111111111111111", "positions_angstrom": [[1.382, 3.84, 9.93], [8.499, 0.38, 6.594], [6.005, 5.307, 8.186], [9.253, 5.872, 7.129], [7.69, 6.213, 13.497], [6.929, 3.743, 10.1], [2.183, 1.842, 8.375], [8.112, 10.235, 8.037], [0.698, 2.908, 6.454], [6.072, 9.009, 9.68], [9.8, 2.844, 7.301], [0.324, 6.143, 10.256], [1.048, 2.253, 9.486], [5.594, 0.103, 7.568], [1.11, 4.806, 12.463], [6.9, 1.591, 12.361], [1.512, 9.627, 8.043], [5.66, 8.155, 11.0], [10.091, 1.973, 8.638], [9.527, 7.045, 9.92], [4.364, 4.253, 9.933], [7.318, 10.379, 5.582], [6.728, 1.031, 9.787], [4.393, 5.337, 11.113], [5.651, 2.687, 14.48], [7.854, 5.862, 6.297], [1.434, 7.113, 6.28], [10.269, 10.388, 12.262], [2.755, 8.508, 9.96], [1.994, 0.681, 6.014], [9.397, 4.352, 7.668], [10.422, 8.866, 11.887], [10.505, 1.49, 12.057], [1.319, 5.106, 10.904], [9.406, 8.034, 12.844], [4.243, 8.368, 11.886], [5.011, 2.874, 6.379], [5.503, 6.865, 6.079], [4.252, 7.87, 6.087], [8.354, 6.574, 10.93], [1.416, 8.221, 12.129], [1.205, 1.477, 10.894], [9.069, 6.907, 8.392], [4.816, 9.271, 5.371], [9.974, 8.554, 10.341], [5.411, 6.53, 10.742], [8.054, 7.29, 12.357], [2.5, 8.381, 8.435], [2.096, 2.129, 6.77], [8.59, 2.023, 6.572], [2.787, 7.881, 11.406], [5.71, 4.23, 5.798], [5.738, 3.947, 9.062], [1.146, 5.247, 14.05], [6.722, 8.249, 17.373], [8.532, 5.16, 14.409], [10.112, 5.514, 14.497], [1.685, 7.072, 7.899], [0.053, 6.23, 6.161], [9.991, 10.393, 6.288], [1.025, 9.971, 6.513], [4.366, 4.683, 12.582], [6.66, 10.376, 8.749], [6.28, 5.552, 6.585], [3.852, 8.416, 7.553], [5.303, 1.534, 5.497], [3.381, 3.003, 6.345], [5.571, 2.79, 7.924], [1.128, 8.597, 5.685], [9.354, 2.303, 11.297], [5.718, 0.02, 5.944], [2.946, 6.941, 5.594], [2.953, 3.027, 17.475], [8.262, 9.599, 17.939], [6.436, 9.655, 21.334], [3.124, 10.542, 17.837], [1.188, 5.77, 19.479], [6.433, 4.408, 21.335], [8.227, 3.05, 18.543], [8.186, 4.082, 23.146], [8.185, 9.333, 23.147], [4.684, 5.522, 21.629], [1.253, 8.286, 19.153], [4.682, 3.041, 19.443], [1.23, 4.324, 17.8], [9.934, 9.656, 21.331], [1.192, 1.64, 23.094], [8.184, 10.771, 21.621], [3.964, 3.705, 14.265], [3.03, 1.671, 19.037], [9.933, 1.877, 18.856], [9.938, 1.681, 21.14], [4.686, 1.64, 23.093], [2.932, 4.409, 21.336], [1.806, 4.018, 14.923], [9.894, 8.391, 17.441], [4.686, 10.77, 21.622], [4.796, 0.539, 19.537], [1.183, 4.08, 23.154], [1.063, 3.059, 19.289], [6.45, 10.74, 17.518], [6.435, 6.932, 21.144], [2.934, 8.186, 22.726], [8.159, 5.791, 19.437], [2.934, 2.933, 22.721], [4.532, 4.318, 17.909], [9.935, 2.935, 22.722], [2.872, 5.602, 17.582], [1.171, 9.755, 17.695], [1.18, 9.333, 23.148], [1.185, 5.52, 21.628], [9.988, 7.06, 18.998], [9.876, 0.368, 17.542], [2.937, 1.686, 21.134], [8.218, 8.3, 19.428], [2.882, 7.061, 18.991], [4.68, 4.08, 23.15], [6.453, 7.102, 19.097], [4.809, 9.283, 17.26], [9.938, 4.405, 21.335], [8.178, 1.643, 23.091], [4.634, 8.203, 18.941], [1.191, 6.892, 23.098], [1.183, 10.772, 21.62], [4.899, 7.652, 15.732], [2.939, 6.936, 21.141], [2.933, 9.66, 21.339], [9.934, 6.932, 21.144], [8.187, 6.892, 23.099], [0.138, 2.853, 16.828], [6.351, 1.78, 19.026], [6.433, 1.682, 21.135], [4.686, 9.329, 23.147], [6.436, 8.184, 22.726], [1.163, 0.526, 19.371], [8.173, 0.591, 19.459], [9.935, 8.188, 22.723], [4.623, 5.756, 19.51], [2.691, 8.282, 16.952], [6.433, 2.934, 22.719], [8.187, 5.522, 21.626], [4.685, 6.889, 23.103], [2.196, 6.446, 14.246], [5.831, 2.773, 17.261], [3.072, 7.711, 15.208], [4.647, 0.195, 15.665], [8.328, 3.692, 13.83], [7.314, 2.262, 13.847], [7.771, 5.372, 15.84], [6.815, 8.292, 12.133], [0.896, 2.224, 15.226], [6.03, 1.446, 16.002], [2.812, 6.119, 11.047], [3.022, 1.889, 14.189], [7.611, 2.205, 10.8], [0.272, 2.068, 13.53], [8.203, 4.743, 17.786], [3.039, 0.296, 14.896], [4.683, 4.875, 15.69], [6.314, 5.547, 17.718], [6.005, 6.18, 15.955], [7.672, 1.226, 15.195], [1.514, 0.504, 15.819], [9.953, 5.457, 17.639], [2.885, 9.234, 14.19]]}, "run_times": ["melt and quench of 2 cells with the learned potential PET-MAD, 64 runs (165 atoms): 2,608 to 5,691 s each on 4 vCPUs (AMD EPYC, Intel Xeon).", "r²SCAN relaxation, 128 runs (165 atoms): 103 to 816 s each on 16 vCPUs (AMD EPYC, Intel Xeon).", "HSE06 single point, 4 runs (165 atoms): 396 to 759 s each on 16 vCPUs (AMD EPYC)."]}